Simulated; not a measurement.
{"formula": "C10H8O2", "space_group": "P-1", "property": "refractive index and optical absorption", "method": {"name": "r²SCAN+rVV10 by independent particles, moved to HSE06's gap, without excitons, local fields, phonons or spin–orbit coupling", "program": "dft", "known_error": "In our tests on three crystals of molecules or rare-gas atoms the refractive index was 6 to 9% too high, partly because their relaxed cells are denser than the measured ones."}, "notes": ["The onsets rest on HSE06's gap, which is too narrow in such crystals, and leave out excitons, which lower a real edge and so take back much of that error, or reverse it. In our two tests, that gap lay 0.3 and 0.4 eV above the measured edge of absorption.", "The remaining notes are on the crystal's structure and ground state.", "In a crystal of molecules, the gap in r²SCAN+rVV10 was typically 35 to 45% narrower than by G₀W₀ in our tests."], "structure": {"cell": {"a": 6.291, "b": 6.433, "c": 8.75, "alpha": 81.59, "beta": 78, "gamma": 84.79}, "sites": [["C", "2i", 0.0081, 0.4363, 0.1625], ["C", "2i", 0.1493, 0.3138, 0.0364], ["C", "2i", 0.1584, 0.6137, 0.1411], ["C", "2i", 0.2088, 0.4865, 0.897], ["C", "2i", 0.2081, 0.155, 0.5416], ["C", "2i", 0.2713, 0.6421, 0.992], ["C", "2i", 0.2606, 0.0642, 0.6785], ["C", "2i", 0.4114, 0.1844, 0.4151], ["C", "2i", 0.435, 0.7943, 0.4742], ["C", "2i", 0.4947, 0.9749, 0.341], ["H", "2i", 0.0266, 0.6531, 0.7205], ["H", "2i", 0.0454, 0.2063, 0.5236], ["H", "2i", 0.1743, 0.6991, 0.2354], ["H", "2i", 0.1477, 0.029, 0.7892], ["H", "2i", 0.3349, 0.4362, 0.8017], ["H", "2i", 0.3906, 0.7583, 0.9467], ["H", "2i", 0.4041, 0.3192, 0.3247], ["H", "2i", 0.4266, 0.9675, 0.2373], ["O", "2i", 0.2184, 0.1326, 0.0503], ["O", "2i", 0.3105, 0.6596, 0.4826]], "relaxed_in": "r²SCAN+rVV10", "starting_structure": "a measured one from the Crystallography Open Database"}, "values": {"refractive_index_at_long_wavelengths": 1.74, "electronic_permittivity": 3.03, "refractive_index_at_589_nm": 1.77, "refractive_index_at_589_nm_by_polarisation": {"at 45° from b": 1.73, "at 43° from a": 1.75, "at 46° from c": 1.82}, "birefringence_at_long_wavelengths": 0.079, "birefringence_at_589_nm": 0.086, "abbe_number": 41, "onset_of_direct_absorption_at_1_per_μm_eV": 5.31, "onset_above_band_gap_eV": 0.42, "onset_of_direct_absorption_at_10_per_μm_eV": 5.5, "direct_absorption_at_589_nm_per_μm": 0, "efficiency_of_an_ideal_solar_cell_0.5_μm_thick_by_direct_absorption_percent": 0.0}, "ground_state": {"method": "r²SCAN+rVV10", "program": "dft", "energy_above_hull_meV_per_atom": 319, "magnetic_order": "none"}, "notes_on_the_results": {"notes": ["Every transition is moved up by 1.29 eV, which makes the least direct gap 5.10 eV, as in HSE06. The band gap in HSE06 is 4.89 eV, and without phonons nothing is absorbed between the two.", "The transition across r²SCAN+rVV10's least direct gap, at Γ, is forbidden or nearly so: its Kane energy 2|p|²/m is under 0.01 eV. The first transition at that point whose mean Kane energy is 1 eV or more lies 1.82 eV higher.", "Some polarisation reaches 1 per μm at 5.27 eV, and at 5.42 eV all of them do, a spread of 0.14 eV. The first polarisation lies at 26° from a and the last at 18° from c, 88° apart.", "Up to 12 eV, the mean ε₂, smoothed by 0.1 eV, has peaks of 1.1 at 5.8 eV, 3.1 at 7.0 eV, 4.5 at 8.5 eV and 3.0 at 10.0 eV.", "The remaining notes are on the crystal's structure and ground state.", "Its volume ends 8% smaller than in the measured structure from which it began. The calculation leaves out thermal and zero-point expansion."]}, "run_times": {"this_property": ["HSE06 single point with band energies (40 atoms, 18 k-points, bands at 7 k-points): 21 s on 16 vCPUs (AMD EPYC).", "r²SCAN+rVV10 single point with independent-particle optics (40 atoms, 60 k-points, 149 bands, k·p interpolation between the k-points): 23 s on 16 vCPUs (AMD EPYC).", "r²SCAN+rVV10 single point with independent-particle optics (40 atoms, 60 k-points, 1 k-point for the optics, 58 empty bands): 23 s on 16 vCPUs (AMD EPYC).", "Together these used 18 vCPU-minutes."]}}